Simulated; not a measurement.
{"material": "amorphous Ge₄₁As₂₁Te₂₂Se₁₆", "nominal_atomic_percent": {"As": 21.0, "Ge": 41.0, "Se": 16.0, "Te": 22.0}, "how_its_cells_were_made": "A learned potential (a NEP) cooled 6 melts of about 100 atoms (starting temperature 1200 K) at 0.7 K/ps, under 0.3 GPa, and another, PET-MAD, annealed them. VASP, in r²SCAN+rVV10 without spin, then relaxed each glass's atoms and volume at 0 K. The melts were cooled under a load, which was chosen to bring six trial glasses near their measured densities. So fast a quench leaves more disorder than a real glass has, and the composition may really crystallise or unmix.", "cell": "Number 2 of 6. One cell's values scatter about the glass's.", "atoms_in_the_cell": {"As": 22, "Ge": 42, "Se": 16, "Te": 22}, "structure": {"method": "A learned potential's quench, last relaxed in r²SCAN+rVV10 by our DFT code.", "cubic_cell_side_angstrom": 14.09, "positions_angstrom": {"As": [[9.92, 7.69, 1.4], [1.32, 5.39, 13.93], [13.11, 10.22, 6.35], [11.65, 9.29, 0.67], [2.02, 1.26, 6.33], [13.76, 6.27, 5.65], [13.73, 1.79, 13.65], [7.51, 1.59, 1.87], [1.35, 10.89, 13.61], [4.14, 7.92, 0.25], [8.94, 5.14, 3.07], [13.88, 0.7, 5.39], [2.22, 3.56, 5.36], [13.69, 3.23, 8.5], [13.38, 10.58, 12.14], [11.51, 1.92, 2.99], [11.73, 10.02, 3.03], [13.63, 14.02, 9.83], [0.3, 11.68, 10.15], [8.4, 11.81, 1.5], [12.42, 0.55, 11.91], [4.51, 11.23, 11.1]], "Ge": [[9.53, 7.2, 9.18], [0.09, 2.64, 3.65], [2.32, 3.65, 10.61], [9.16, 2.72, 3.22], [8.84, 5.08, 5.94], [6.08, 12.6, 2.94], [12.12, 4.95, 9.32], [12.26, 7.98, 6.74], [2.25, 8.7, 12.98], [6.74, 3.5, 0.49], [11.14, 11.4, 7.26], [0.36, 3.75, 12.27], [4.66, 11.83, 8.72], [2.58, 1.29, 9.68], [7.37, 9.46, 1.14], [5.99, 2.37, 3.91], [0.81, 6.57, 3.37], [10.67, 13.81, 2.11], [4.3, 10.73, 3.33], [10.14, 1.51, 11.11], [10.22, 5.25, 0.82], [8.22, 7.87, 12.62], [12.54, 2.34, 6.57], [3.8, 10.18, 5.83], [6.61, 4.66, 10.8], [10.12, 11.12, 13.96], [2.24, 12.08, 11.66], [4.73, 2.41, 13.54], [3.25, 8.37, 2.53], [5.09, 1.32, 9.71], [0.99, 4.7, 7.13], [2.45, 13.41, 1.13], [0.88, 9.82, 8.21], [4.73, 7.5, 7.9], [11.39, 7.54, 3.43], [9.39, 10.75, 3.47], [10.69, 10.09, 10.73], [11.61, 2.87, 0.69], [11.47, 13.35, 8.8], [2.99, 0.25, 4.29], [4.8, 3.67, 5.92], [12.09, 12.46, 13.14]], "Se": [[12.29, 4.59, 11.66], [12.69, 7.33, 9.01], [3.11, 6.03, 3.33], [0.48, 7.17, 12.56], [9.73, 13.25, 10.42], [9.51, 10.2, 8.54], [8.06, 2.29, 5.31], [0.86, 8.83, 2.63], [6.05, 13.69, 8.32], [8.62, 10.51, 12.14], [2.14, 12.19, 3.48], [4.96, 13.54, 0.99], [10.48, 7.61, 11.51], [5.3, 0.01, 4.82], [2.61, 8.19, 6.43], [9.8, 4.66, 8.93]], "Te": [[2.32, 5.8, 9.05], [8.57, 4.57, 12.93], [13.14, 12.94, 1.38], [2.34, 12.01, 7.31], [3.37, 8.95, 10.57], [7.29, 9.13, 3.85], [11.93, 4.5, 5.05], [4.21, 4.78, 12.14], [6.48, 1.14, 11.89], [6.08, 6.07, 5.83], [9.72, 12.59, 5.34], [2.46, 1.87, 2.27], [4.87, 10.45, 0.33], [6.46, 5.37, 2.29], [6.88, 7.28, 10.18], [9.84, 7.81, 5.72], [9.76, 1.1, 13.88], [2.37, 0.5, 12.29], [13.46, 5.22, 1.63], [6.04, 10.05, 7.33], [10.41, 1.28, 7.55], [6.06, 3.39, 8.38]]}}, "density": {"method": "The volume that VASP's r²SCAN+rVV10 gave after the learned potential's quench.", "known_error": "It was about 4% under the measured density in 32 chalcogenide glasses and films.", "g_per_cm3": 5.21}, "thermal_conductivity": {"method": "Calculated by the harmonic theory of Allen and Feldman, in r²SCAN+rVV10 without spin, by our plane-wave PAW DFT code. That relaxed the cell's atoms again at its volume, to 0.003 eV/Å, and found its force constants by perturbation theory, at 300 eV and Γ. They were interpolated to 4×4×4 wavevectors. The long-ranged forces of the Born charges are left out in this cell, where the filled and empty levels at that k-point, which may be a defect's, lie within 0.5 eV, and the levels there are smeared by 0.05 eV. A mode's diffusivity sums its couplings to the others by the heat flux, and we gave that sum's delta function a Gaussian's standard deviation of 0.38 meV, which is four spacings of the lower half of the modes. The modes have Bose–Einstein statistics, and the structure is frozen at every temperature. Anharmonicity, the long free paths of sound waves, any electrons' heat and a film's interfaces are left out.", "known_error": "It usually reads low, and it failed its check on changes. For about 35 chalcogenide glasses and films at room temperature, it gave a median of about 0.75 of the measured value, and 0.6 to 1.15 for eight in ten. Most bulk selenides read about 0.7, as did Ge₂Sb₂Te₅, the best-measured film, while one laboratory's films and two Te-rich glasses mostly read high. It followed the changes among bulk Ge–Ga–Se glasses, but among like tellurides it did worse than assuming none. Other temperatures are unchecked, and many such glasses soften or crystallise below 600 K.", "at_300_k_w_per_m_k": 0.195, "along_x_y_and_z_at_300_k_w_per_m_k": [0.186, 0.195, 0.203], "by_temperature_w_per_m_k": {"100 K": 0.177, "150 K": 0.188, "200 K": 0.192, "250 K": 0.194, "300 K": 0.195, "400 K": 0.196, "500 K": 0.197, "600 K": 0.197}}, "run_times": ["r²SCAN+rVV10 relaxation, perturbation theory and Allen–Feldman sums in our DFT code (102 atoms): 846 s on 16 vCPUs (AMD EPYC)."]}